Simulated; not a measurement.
{"formula": "Mg3CuAu6", "space_group": "P2_1/m", "property": "relaxed structure and formation energy", "method": {"name": "r²SCAN", "program": "dft", "known_error": "On alloys and other crystals with few anions or none in our tests, it missed measured formation enthalpies by 0.05 eV per atom and volumes by 1.5% on average. Its competing phases and elements may have used any of our builds. Put on one zero, their energies agreed within 0.13 meV per atom in nine of ten, but about one magnetic run in fifty ended in another state."}, "notes": ["A learned potential took the relaxation's first steps, and DFT finished it. No distortion of lower symmetry was looked for, except any that an order of spins or orbitals brings, so the crystal may be unstable against one.", "The values with spin–orbit coupling rest on a further run, with no atom moved. All the others leave it out.", "The hull is built from a list of measured and predicted phases of these elements, in the same method. Most of those were relaxed by a learned potential and then loosely by DFT, which in a few left the potential's cell as it was.", "In our tests the cohesive energies of 22 transition metals missed by 0.4 eV per atom on average, and a compound carries its elements' errors in proportion.", "The states at the Fermi level are averaged over about 0.1 eV.", "A label such as Mg1 counts that element's sites, in the structure's order.", "The formation energy is relative to hcp Mg, fcc Cu and fcc Au.", "Our list of phases has no other structure of this formula, so none was compared."], "values": {"formation_energy_eV_per_atom": -0.412, "energy_above_hull_meV_per_atom": 18, "cohesive_energy_eV_per_atom": 3.37, "band_gap_eV": 0.0, "states_at_fermi_level_per_eV_per_atom": 0.26, "unenhanced_sommerfeld_coefficient_mJ_per_K2_per_mol_of_atoms": 0.62, "density_g_per_cm3": 13.0, "volume_Å3_per_atom": 16.84, "magnetic_order": "none", "formation_energy_with_spin_orbit_eV_per_atom": -0.419, "band_gap_with_spin_orbit_eV": 0.0, "states_at_fermi_level_with_spin_orbit_per_eV_per_atom": 0.27, "dimensions_of_bonding": 3, "is_polar": false, "nearest_neighbours_Å": {"Cu–Au": 2.63, "Mg–Au": 2.71, "Au–Au": 2.81}, "neighbours": {"Mg1": "9 Au at 2.76 to 2.98 Å, 1 Cu at 2.97 Å and 2 Mg at 3.09 Å [anticuboctahedron]", "Mg2": "11 Au at 2.78 to 2.95 Å and 1 Mg at 3.20 Å [anticuboctahedron]", "Mg3": "8 Au at 2.71 to 2.86 Å, 1 Cu at 2.96 Å and 3 Mg (2 at 3.09 and 1 at 3.20 Å) [anticuboctahedron]", "Cu": "8 Au at 2.63 to 2.89 Å, 2 Mg at 2.96 and 2.97 Å and 2 Cu at 2.98 Å [anticuboctahedron]", "Au1": "5 Mg at 2.76 to 2.94 Å, 6 Au at 2.87 to 3.09 Å and 1 Cu at 2.89 Å [anticuboctahedron]", "Au2": "3 Cu (1 at 2.63 and 2 at 2.77 Å), 4 Mg (2 at 2.81, 1 at 2.87 and 1 at 2.89 Å) and 5 Au at 2.85 to 3.05 Å [anticuboctahedron]", "Au3": "1 Cu at 2.66 Å, 4 Mg (1 at 2.71, 2 at 2.85 and 1 at 2.88 Å) and 7 Au at 2.84 to 3.22 Å [anticuboctahedron]", "Au4": "8 Au at 2.81 to 3.05 Å and 4 Mg (1 at 2.88, 2 at 2.93 and 1 at 2.98 Å) [anticuboctahedron]", "Au5": "3 Cu (1 at 2.74 and 2 at 2.76 Å), 4 Mg (1 at 2.77, 2 at 2.82 and 1 at 2.87 Å) and 5 Au at 2.85 to 3.09 Å [anticuboctahedron]", "Au6": "7 Mg at 2.78 to 2.95 Å and 5 Au at 2.81 to 3.22 Å [anticuboctahedron]"}, "lowest_mixture_of_other_formulas": [{"formula": "Mg2Au3", "space_group": "I4/mmm", "share_of_atoms": 0.5, "formation_energy_eV_per_atom": -0.533, "structure_is_from": "Alexandria"}, {"formula": "MgAu3", "space_group": "Cmcm", "share_of_atoms": 0.4, "formation_energy_eV_per_atom": -0.408, "structure_is_from": "the Materials Project"}, {"formula": "Cu", "share_of_atoms": 0.1}], "energy_above_that_mixture_meV_per_atom": 18}, "structure": {"cell": {"a": 7.706, "b": 4.666, "c": 10.086, "beta": 111.73}, "sites": [["Mg", "2e", 0.0557, 0.25, 0.3852], ["Mg", "2e", 0.2773, 0.25, 0.9902], ["Mg", "2e", 0.8494, 0.25, 0.7771], ["Cu", "2e", 0.456, 0.25, 0.5741], ["Au", "2e", 0.1519, 0.25, 0.677], ["Au", "2e", 0.369, 0.25, 0.2956], ["Au", "2e", 0.5491, 0.25, 0.8559], ["Au", "2e", 0.6697, 0.25, 0.1662], ["Au", "2e", 0.7503, 0.25, 0.4836], ["Au", "2e", 0.9755, 0.25, 0.0787]], "relaxed_in": "r²SCAN", "before_relaxation": {"source": "a calculated one from the Alexandria database", "space_group": "P2_1/m", "cell": {"a": 7.818, "b": 4.683, "c": 10.078, "beta": 108.95}, "sites": [["Mg", "2e", 0.0515, 0.25, 0.3879], ["Mg", "2e", 0.2776, 0.25, 0.9927], ["Mg", "2e", 0.8528, 0.25, 0.7816], ["Cu", "2e", 0.4546, 0.25, 0.5779], ["Au", "2e", 0.1557, 0.25, 0.6784], ["Au", "2e", 0.365, 0.25, 0.2978], ["Au", "2e", 0.5518, 0.25, 0.8604], ["Au", "2e", 0.6666, 0.25, 0.1708], ["Au", "2e", 0.7466, 0.25, 0.4878], ["Au", "2e", 0.9764, 0.25, 0.0832]]}}, "notes_on_the_results": {"notes": ["No lower state came from starting with parallel spins."]}, "run_times": {"relaxation_and_ground_state": ["The learned potential PET-MAD, first guess at the structure, which DFT may not use (20 atoms): 12 s on 4 vCPUs (AMD EPYC).", "r²SCAN single point (20 atoms, 36 k-points, spin-polarised): 31 s on 4 vCPUs (Intel Xeon).", "r²SCAN single point, 4 runs (20 atoms): from 12 s (96 k-points, light settings) to 27 s (96 k-points, spin-polarised, light settings) on 16 vCPUs, summing to 70 s.", "r²SCAN relaxation, 2 runs (20 atoms): 14 s (120 k-points, 5 steps) and 39 s (270 k-points, 6 steps) on 16 vCPUs.", "r²SCAN single point with band energies (20 atoms, 140 k-points, bands at 216 k-points): 23 s on 16 vCPUs (AMD EPYC).", "r²SCAN single point with density of states (20 atoms, 70 k-points, 560-point k-mesh for the density of states): 56 s on 16 vCPUs (Intel Xeon).", "r²SCAN+SOC single point with density of states (20 atoms, 70 k-points, 560-point k-mesh for the density of states): 2.3 min on 16 vCPUs (Intel Xeon).", "Together these used 94 vCPU-minutes."]}}